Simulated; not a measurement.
{"formula": "C12H10BrCuN6", "space_group": "P-1", "property": "electric field gradients and quadrupole couplings", "method": {"name": "r²SCAN+rVV10", "program": "dft", "known_error": "In our tests on 74 crystals, 83 quadrupole couplings of various elements lay typically 10% from the measured ones, and within 25% four times in five, though small ones can be far off."}, "notes": ["The gradients are for atoms at rest. Vzz is the tensor's principal value of largest size. A coupling is the size of eQVzz/h, for the isotope's tabulated quadrupole moment Q (Stone, IAEA, INDC(NDS)-0833, 2021). A site's number counts its element's sites in the structure's order.", "Our tests had no ²H, and no ¹⁴N in a molecule. Where water or a CH₃, NH₃ or NH₄ group turns, a measured coupling is an average, and can be far smaller.", "The remaining notes are on the crystal's structure and ground state.", "r²SCAN binds monovalent Cu in halides too weakly against divalent Cu and the metal, by 0.3 to 0.5 eV for each Cu atom in our tests against measurement. So it makes the real CuCl, CuBr and CuI unstable, and halides with less Cu too stable.", "r²SCAN+rVV10 puts Cu's and Ag's filled d levels too high, so such a compound's gap is typically 0.6 to 1.1 eV too narrow, and can close."], "caution": "Some of these results are doubtful; see the notes after them.", "structure": {"cell": {"a": 7.326, "b": 9.185, "c": 9.574, "alpha": 97.81, "beta": 105.17, "gamma": 90.77}, "sites": [["Cu", "2i", 0.1399, 0.327, 0.3088], ["C", "2i", 0.1115, 0.6227, 0.2245], ["C", "2i", 0.1257, 0.775, 0.2445], ["C", "2i", 0.1556, 0.8513, 0.3846], ["C", "2i", 0.1554, 0.6173, 0.47], ["C", "2i", 0.1694, 0.7698, 0.4995], ["C", "2i", 0.1864, 0.842, 0.6475], ["C", "2i", 0.2526, 0.1655, 0.0631], ["C", "2i", 0.266, 0.0039, 0.8451], ["C", "2i", 0.3456, 0.1309, 0.9536], ["C", "2i", 0.4439, 0.6602, 0.9329], ["C", "2i", 0.454, 0.3676, 0.1702], ["C", "2i", 0.4991, 0.7782, 0.0447], ["N", "2i", 0.0701, 0.8206, 0.729], ["N", "2i", 0.1181, 0.9234, 0.8512], ["N", "2i", 0.1272, 0.5432, 0.335], ["N", "2i", 0.3153, 0.9536, 0.7196], ["N", "2i", 0.3022, 0.2818, 0.1675], ["N", "2i", 0.4833, 0.9901, 0.6864], ["H", "2i", 0.0885, 0.5597, 0.1163], ["H", "2i", 0.112, 0.8332, 0.1514], ["H", "2i", 0.1652, 0.9709, 0.4043], ["H", "2i", 0.1316, 0.098, 0.0655], ["H", "2i", 0.1707, 0.5514, 0.5578], ["H", "2i", 0.3223, 0.5882, 0.9256], ["H", "2i", 0.4239, 0.7997, 0.1279], ["H", "2i", 0.4578, 0.0756, 0.6258], ["H", "2i", 0.4802, 0.1007, 0.3732], ["H", "2i", 0.4918, 0.4608, 0.2572], ["Br", "2i", 0.3475, 0.2883, 0.5524]], "relaxed_in": "r²SCAN+rVV10", "starting_structure": "a measured one from the Crystallography Open Database"}, "values": {"sites": {"Cu": {"Vzz_1e21_V_per_m2": 5.75, "asymmetry": 0.21, "Vzz_axis": "at 74° to its shortest bond (to N)", "isotope": "63Cu", "quadrupole_coupling_size_MHz": 30.6, "highest_NQR_line_MHz": 15.4}, "C1": {"Vzz_1e21_V_per_m2": 2.54, "asymmetry": 0.88}, "C2": {"Vzz_1e21_V_per_m2": 3.0, "asymmetry": 0.04}, "C3": {"Vzz_1e21_V_per_m2": 3.36, "asymmetry": 0.12}, "C4": {"Vzz_1e21_V_per_m2": 2.98, "asymmetry": 0.8}, "C5": {"Vzz_1e21_V_per_m2": 1.87, "asymmetry": 1.0}, "C6": {"Vzz_1e21_V_per_m2": -1.64, "asymmetry": 0.52}, "C7": {"Vzz_1e21_V_per_m2": 3.31, "asymmetry": 0.8}, "C8": {"Vzz_1e21_V_per_m2": -1.99, "asymmetry": 0.4}, "C9": {"Vzz_1e21_V_per_m2": 2.03, "asymmetry": 0.96}, "C10": {"Vzz_1e21_V_per_m2": 2.9, "asymmetry": 0.12}, "C11": {"Vzz_1e21_V_per_m2": 3.08, "asymmetry": 0.86}, "C12": {"Vzz_1e21_V_per_m2": 3.71, "asymmetry": 0.19}, "N1": {"Vzz_1e21_V_per_m2": -6.08, "asymmetry": 0.92, "isotope": "14N", "quadrupole_coupling_size_MHz": 3.0, "highest_NQR_line_MHz": 2.94}, "N2": {"Vzz_1e21_V_per_m2": -8.49, "asymmetry": 0.68, "isotope": "14N", "quadrupole_coupling_size_MHz": 4.2, "highest_NQR_line_MHz": 3.86}, "N3": {"Vzz_1e21_V_per_m2": -6.86, "asymmetry": 0.22, "isotope": "14N", "quadrupole_coupling_size_MHz": 3.39, "highest_NQR_line_MHz": 2.73}, "N4": {"Vzz_1e21_V_per_m2": -6.98, "asymmetry": 0.59, "isotope": "14N", "quadrupole_coupling_size_MHz": 3.45, "highest_NQR_line_MHz": 3.1}, "N5": {"Vzz_1e21_V_per_m2": -7.28, "asymmetry": 0.27, "isotope": "14N", "quadrupole_coupling_size_MHz": 3.6, "highest_NQR_line_MHz": 2.94}, "N6": {"Vzz_1e21_V_per_m2": -12.1, "asymmetry": 0.97, "isotope": "14N", "quadrupole_coupling_size_MHz": 6.0, "highest_NQR_line_MHz": 5.95}, "H1": {"Vzz_1e21_V_per_m2": 2.86, "asymmetry": 0.08, "isotope": "2H", "quadrupole_coupling_size_MHz": 0.198, "highest_NQR_line_MHz": 0.152}, "H2": {"Vzz_1e21_V_per_m2": 2.83, "asymmetry": 0.05, "isotope": "2H", "quadrupole_coupling_size_MHz": 0.196, "highest_NQR_line_MHz": 0.149}, "H3": {"Vzz_1e21_V_per_m2": 2.74, "asymmetry": 0.05, "isotope": "2H", "quadrupole_coupling_size_MHz": 0.189, "highest_NQR_line_MHz": 0.144}, "H4": {"Vzz_1e21_V_per_m2": 2.63, "asymmetry": 0.07, "isotope": "2H", "quadrupole_coupling_size_MHz": 0.182, "highest_NQR_line_MHz": 0.139}, "H5": {"Vzz_1e21_V_per_m2": 2.75, "asymmetry": 0.09, "isotope": "2H", "quadrupole_coupling_size_MHz": 0.19, "highest_NQR_line_MHz": 0.147}, "H6": {"Vzz_1e21_V_per_m2": 2.89, "asymmetry": 0.06, "isotope": "2H", "quadrupole_coupling_size_MHz": 0.2, "highest_NQR_line_MHz": 0.153}, "H7": {"Vzz_1e21_V_per_m2": 2.85, "asymmetry": 0.05, "isotope": "2H", "quadrupole_coupling_size_MHz": 0.197, "highest_NQR_line_MHz": 0.15}, "H8": {"Vzz_1e21_V_per_m2": 2.94, "asymmetry": 0.2, "isotope": "2H", "quadrupole_coupling_size_MHz": 0.203, "highest_NQR_line_MHz": 0.162}, "H9": {"Vzz_1e21_V_per_m2": 3.19, "asymmetry": 0.21, "isotope": "2H", "quadrupole_coupling_size_MHz": 0.22, "highest_NQR_line_MHz": 0.177}, "H10": {"Vzz_1e21_V_per_m2": 2.64, "asymmetry": 0.07, "isotope": "2H", "quadrupole_coupling_size_MHz": 0.183, "highest_NQR_line_MHz": 0.14}, "Br": {"Vzz_1e21_V_per_m2": 10.5, "asymmetry": 0.81, "isotope": "79Br", "quadrupole_coupling_size_MHz": 78.7, "highest_NQR_line_MHz": 43.5}}}, "ground_state": {"method": "r²SCAN+rVV10", "program": "dft", "energy_above_hull_meV_per_atom": 255, "magnetic_order": "none"}, "notes_on_the_results": {"notes": ["By Löwdin's projections, Cu's d orbitals hold 9.72 electrons, and dxy + dx²−y² − (dxz + dyz)/2 − dz² is −0.04, with z along the axis of Vzz. These counts move charge from anions to cations, so they compare only between sites with like neighbours, and to about 0.03 electron. A positive imbalance makes Vzz more positive, but uneven p orbitals, which aren't counted, often outweigh it.", "Where the asymmetry is near 1, Vzz's sign and axis say little.", "The remaining notes are on the crystal's structure and ground state.", "Its volume ends 7% smaller than in the measured structure from which it began. The calculation leaves out thermal and zero-point expansion."]}, "run_times": {"this_property": ["r²SCAN+rVV10 single point with electric field gradients (60 atoms, 72 k-points): 29 s on 16 vCPUs (AMD EPYC).", "r²SCAN+rVV10 single point (60 atoms, 72 k-points): 50 s on 16 vCPUs (AMD EPYC).", "Together these used 21 vCPU-minutes."]}}